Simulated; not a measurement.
{"formula": "TiIrAu", "space_group": "Cmcm", "property": "optical response and colour of a metal", "method": {"name": "r²SCAN", "program": "dft", "known_error": "In our tests on 21 metals, its reflectance near 633 nm missed the measured one by 4 percentage points in the median, but by 19 to 28 in copper, TiN and AuAl₂, and in an earlier test by 38 in VN."}, "notes": ["The spectrum is that of independent particles, without local fields or spin–orbit coupling. The free electrons' damping isn't calculated, but taken as 0.1 eV. The transitions between bands are smeared by 0.1 eV, and their lifetimes, which would smooth peaks and dips, are left out.", "A reflectance is a flat surface's at normal incidence, and the colour is that of its mirror reflection in daylight. They and ε are means over polarisations. The film is free-standing and has that mean ε, and the sunlight is AM1.5G. The sphere is far smaller than the wavelength, and a value for a range is a mean over photon energy.", "r²SCAN puts the filled d bands of Au too high, so any transitions from them begin too low, in a true metal by some tenths of an eV.", "The lowest plasmon is taken as the first energy at which ε₁ rises through zero with an ε₂ under 2, or under 5 if that zero is sharp. The strongest peak of energy loss can lie far higher. Over 8 eV ε₁ often grazes zero, so the plasmon can be many eV wide, and another zero could have counted. Its energy hasn't been tested against measurement."], "values": {"unscreened_plasma_energy_of_free_electrons_eV": 3.66, "least_unscreened_plasma_energy_over_polarisations_eV": 2.38, "polarisation_of_plasmon_and_onset": "along a", "lowest_plasmon_eV": 11.88, "interband_onset_eV": null, "reflectance_percent": {"450 nm": 56, "550 nm": 57, "633 nm": 57, "650 nm": 57}, "permittivity_at_633_nm": {"ε1": 9.4, "ε2": 28}, "interband_ε2": {"0.5 eV": 31, "0.75 eV": 19, "1 eV": 23, "1.25 eV": 24, "1.5 eV": 38, "2 eV": 27, "3 eV": 26, "5 eV": 10}, "colour_CIELAB": {"L*": 80, "a*": -1, "b*": 1, "C*": 1}, "sunlight_absorbed_by_an_opaque_piece_percent": 43, "daylight_through_a_10_nm_film_percent": 14, "width_of_hyperbolic_range_eV": 0.0, "absorption_of_a_small_sphere_in_water_um2_per_um3": {"400 to 700 nm": 8.6, "700 to 1350 nm": 2.9}, "mean_interband_ε2_from_800_to_2500_nm": 25}, "structure": {"cell": {"a": 2.99, "b": 14.368, "c": 4.412}, "sites": [["Ti", "4c", 0, 0.0907, 0.25], ["Ir", "4c", 0, 0.4395, 0.25], ["Au", "4c", 0, 0.7716, 0.25]], "relaxed_in": "r²SCAN", "starting_structure": "a calculated one from the Alexandria database"}, "ground_state": {"method": "r²SCAN", "program": "dft", "energy_above_hull_meV_per_atom": 77, "magnetic_order": "none"}, "notes_on_the_results": {"notes": ["The free electrons' plasma energy is 3.66 eV (4.3 along a, 2.4 along b and 4.0 along c). The plasmon is given for light polarised along a, where the crystal conducts best. That polarisation's ε₁ first rises through zero at 0.70 eV, but with an ε₂ of 18 that is too damped to count as a plasmon. The lowest zero that is sharp, or has little loss, is the plasmon at 11.88 eV.", "Up to 8 eV, the mean ε₂ of the transitions between bands has a local peak of 38 at 1.6 eV. For light polarised along a, the ε₂ of the transitions between bands is already over 1 at 0.3 eV, the lowest energy that is looked at, so no onset is given. A clear window, in which it stays under 1 just above the plasmon, is looked for only where the plasmon lies under 5 eV.", "At 633 nm, depending on the polarisation, it reflects 62% along a, 55% along b and 53% along c, a contrast of 9 points.", "The absorption of a small sphere of it in water has no strong, clear peak between 0.5 and 5 eV, but rises to 50 μm² per μm³ by 5 eV. The sphere's plasmon needs ε₁ near −3.5 and a small ε₂.", "From 2.89 eV to 3.45 eV, ε₁ is negative for one polarisation and positive for another, and that is the widest of several such stretches. But to count as hyperbolic it has to be larger in size than ε₂ in both, and no such range is 0.05 eV wide. Within that stretch it comes nearest at 3.28 eV, where ε is −4.9 + 22i along a, 2.6 + 20i along b and −0.72 + 22i along c."]}, "run_times": {"this_property": ["r²SCAN single point with independent-particle optics (6 atoms, 630 k-points, 315-point k-mesh for the optics, 100 bands, k·p interpolation between the k-points): 2.4 min on 4 vCPUs (Intel Xeon)."]}}